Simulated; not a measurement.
{"series": "Ions by the loss of F from HfFₙCl, in the gas", "what_changes": "the number of F ligands, n", "about": "These values are gathered from the members' own records, and the series may have further members that aren't given here. A pair of members is compared in the methods that have both. The methods disagree on it if two put it in opposite orders, each by more than any stated margin, and it's otherwise too close to tell if one is within that margin. Signs are counted likewise. A percentage is null where the mean size is within the margin. Agreement between methods doesn't show that they're right.", "quantities": [{"quantity": "the threshold at 0 K of dissociative attachment, with the electron on what is lost, in eV", "methods_and_checks": ["A threshold is the least energy that an electron has to bring for the parts at rest, with no barrier or resonance calculated, and a negative one means that the step gives out energy. Single points in PySCF, in a triple-zeta basis with diffuse functions (quadruple zeta for CCSD(T)), on ωB97X-D3(BJ) structures, with a shared spin–orbit shift and, unless the value is vertical, zero-point energy. A member may never have been made. Each ion has the lowest form that any start reached. Other isomers weren't searched for, and may lie lower. Thresholds of attachment aren't checked against measurements."], "members": [{"member": "e⁻ + HfFCl → HfCl + F⁻", "note": "In the reference determinant of CCSD(T), HfFCl is a mixture of spins (⟨S²⟩ is 0.48, against 0.00 for a pure singlet), which makes CCSD(T) less sure. In the reference determinant of B2GP-PLYP-D3(BJ), HfCl is a mixture of spins (⟨S²⟩ is 0.90, against 0.75 for a pure doublet), which makes B2GP-PLYP-D3(BJ) less sure.", "ωB97M-V": 3.48, "PBE0-D3(BJ)": 3.53, "r²SCAN-D4": 3.7, "B2GP-PLYP-D3(BJ)": 3.49, "CCSD(T)": 3.45}, {"member": "e⁻ + HfF2Cl → HfFCl + F⁻", "note": "In the reference determinant of CCSD(T), HfFCl is a mixture of spins (⟨S²⟩ is 0.48, against 0.00 for a pure singlet), which makes CCSD(T) less sure.", "ωB97M-V": 3.34, "PBE0-D3(BJ)": 3.55, "r²SCAN-D4": 3.74, "B2GP-PLYP-D3(BJ)": 3.44, "CCSD(T)": 3.39}, {"member": "e⁻ + HfF3Cl → HfF2Cl + F⁻", "ωB97M-V": 3.58, "PBE0-D3(BJ)": 3.53, "r²SCAN-D4": 3.61, "B2GP-PLYP-D3(BJ)": 3.54, "CCSD(T)": 3.58}], "agreement": {"margin": 0.05, "all methods": {"on_each_member's_sign": {"agree": 3, "disagree": 0}, "on_each_pair's_order": {"agree": 0, "disagree": 2, "too_close_to_tell": 1}}, "PBE0-D3(BJ) against ωB97M-V": {"on_each_member's_sign": {"agree": 3, "disagree": 0}, "on_each_pair's_order": {"agree": 0, "disagree": 0, "too_close_to_tell": 3}, "mean_difference": 0.07, "mean_absolute_difference_as_percent_of_the_mean_size": 3.0, "mean_absolute_difference_in_changes_between_members_as_percent_of_their_mean_size": 108.3}, "r²SCAN-D4 against ωB97M-V": {"on_each_member's_sign": {"agree": 3, "disagree": 0}, "on_each_pair's_order": {"agree": 0, "disagree": 2, "too_close_to_tell": 1}, "mean_difference": 0.217, "mean_absolute_difference_as_percent_of_the_mean_size": 6.3, "mean_absolute_difference_in_changes_between_members_as_percent_of_their_mean_size": 154.2}, "B2GP-PLYP-D3(BJ) against ωB97M-V": {"on_each_member's_sign": {"agree": 3, "disagree": 0}, "on_each_pair's_order": {"agree": 1, "disagree": 0, "too_close_to_tell": 2}, "mean_difference": 0.0233, "mean_absolute_difference_as_percent_of_the_mean_size": 1.4, "mean_absolute_difference_in_changes_between_members_as_percent_of_their_mean_size": 58.3}, "CCSD(T) against ωB97M-V": {"on_each_member's_sign": {"agree": 3, "disagree": 0}, "on_each_pair's_order": {"agree": 3, "disagree": 0}, "mean_difference": 0.00667, "mean_absolute_difference_as_percent_of_the_mean_size": 0.8, "mean_absolute_difference_in_changes_between_members_as_percent_of_their_mean_size": 33.3}}}, {"quantity": "the threshold at 0 K of dissociative ionisation, in eV", "methods_and_checks": ["A threshold is the least energy that an electron has to bring for the parts at rest, with no barrier or resonance calculated, and a negative one means that the step gives out energy. Single points in PySCF, in a triple-zeta basis with diffuse functions (quadruple zeta for CCSD(T)), on ωB97X-D3(BJ) structures, with a shared spin–orbit shift and, unless the value is vertical, zero-point energy. A member may never have been made. Each ion has the lowest form that any start reached. Other isomers weren't searched for, and may lie lower. The check that follows covers only the members that are marked as within it. On 16 measured thresholds of dissociative ionisation (of halomethanes, three hydrides and three carbonyls), ωB97M-V is off by a mean of 0.25 eV (2.1%), which passes the limit of 3% that was set beforehand, as do its trends."], "members": [{"member": "e⁻ + HfFCl → HfCl⁺ + F + 2 e⁻", "note": "In the reference determinant of CCSD(T), HfFCl is a mixture of spins (⟨S²⟩ is 0.48, against 0.00 for a pure singlet), which makes CCSD(T) less sure. In ωB97M-V, HfCl⁺ is a mixture of spins (⟨S²⟩ is 0.39, against 0.00 for a pure singlet), and no energy is corrected for that.", "ωB97M-V": 13.8, "PBE0-D3(BJ)": 13.67, "r²SCAN-D4": 13.81, "B2GP-PLYP-D3(BJ)": 13.82, "CCSD(T)": 13.87}, {"member": "e⁻ + HfF2Cl → HfFCl⁺ + F + 2 e⁻", "ωB97M-V": 14.33, "PBE0-D3(BJ)": 14.22, "r²SCAN-D4": 14.4, "B2GP-PLYP-D3(BJ)": 14.33, "CCSD(T)": 14.39}, {"member": "e⁻ + HfF3Cl → HfF2Cl⁺ + F + 2 e⁻", "ωB97M-V": 14.84, "PBE0-D3(BJ)": 14.7, "r²SCAN-D4": 14.85, "B2GP-PLYP-D3(BJ)": 14.86, "CCSD(T)": 14.89}], "agreement": {"margin": 0.05, "all methods": {"on_each_member's_sign": {"agree": 3, "disagree": 0}, "on_each_pair's_order": {"agree": 3, "disagree": 0}}, "PBE0-D3(BJ) against ωB97M-V": {"on_each_member's_sign": {"agree": 3, "disagree": 0}, "on_each_pair's_order": {"agree": 3, "disagree": 0}, "mean_difference": -0.127, "mean_absolute_difference_as_percent_of_the_mean_size": 0.9, "mean_absolute_difference_in_changes_between_members_as_percent_of_their_mean_size": 2.9}, "r²SCAN-D4 against ωB97M-V": {"on_each_member's_sign": {"agree": 3, "disagree": 0}, "on_each_pair's_order": {"agree": 3, "disagree": 0}, "mean_difference": 0.03, "mean_absolute_difference_as_percent_of_the_mean_size": 0.2, "mean_absolute_difference_in_changes_between_members_as_percent_of_their_mean_size": 5.8}, "B2GP-PLYP-D3(BJ) against ωB97M-V": {"on_each_member's_sign": {"agree": 3, "disagree": 0}, "on_each_pair's_order": {"agree": 3, "disagree": 0}, "mean_difference": 0.0133, "mean_absolute_difference_as_percent_of_the_mean_size": 0.1, "mean_absolute_difference_in_changes_between_members_as_percent_of_their_mean_size": 1.9}, "CCSD(T) against ωB97M-V": {"on_each_member's_sign": {"agree": 3, "disagree": 0}, "on_each_pair's_order": {"agree": 3, "disagree": 0}, "mean_difference": 0.06, "mean_absolute_difference_as_percent_of_the_mean_size": 0.4, "mean_absolute_difference_in_changes_between_members_as_percent_of_their_mean_size": 1.9}}}, {"quantity": "the threshold at 0 K of dissociative attachment, with the electron on what remains, in eV", "methods_and_checks": ["A threshold is the least energy that an electron has to bring for the parts at rest, with no barrier or resonance calculated, and a negative one means that the step gives out energy. Single points in PySCF, in a triple-zeta basis with diffuse functions (quadruple zeta for CCSD(T)), on ωB97X-D3(BJ) structures, with a shared spin–orbit shift and, unless the value is vertical, zero-point energy. A member may never have been made. Each ion has the lowest form that any start reached. Other isomers weren't searched for, and may lie lower. Thresholds of attachment aren't checked against measurements."], "members": [{"member": "e⁻ + HfFCl → HfCl⁻ + F", "note": "In the reference determinant of CCSD(T), HfFCl is a mixture of spins (⟨S²⟩ is 0.48, against 0.00 for a pure singlet), which makes CCSD(T) less sure.", "ωB97M-V": 6.48, "PBE0-D3(BJ)": 6.24, "r²SCAN-D4": 6.39, "B2GP-PLYP-D3(BJ)": 6.49, "CCSD(T)": 6.42}, {"member": "e⁻ + HfF2Cl → HfFCl⁻ + F", "ωB97M-V": 5.57, "PBE0-D3(BJ)": 5.64, "r²SCAN-D4": 5.93, "B2GP-PLYP-D3(BJ)": 5.64, "CCSD(T)": 5.57}, {"member": "e⁻ + HfF3Cl → HfF2Cl⁻ + F", "ωB97M-V": 5.62, "PBE0-D3(BJ)": 5.58, "r²SCAN-D4": 5.83, "B2GP-PLYP-D3(BJ)": 5.62, "CCSD(T)": 5.54}], "agreement": {"margin": 0.05, "all methods": {"on_each_member's_sign": {"agree": 3, "disagree": 0}, "on_each_pair's_order": {"agree": 2, "disagree": 0, "too_close_to_tell": 1}}, "PBE0-D3(BJ) against ωB97M-V": {"on_each_member's_sign": {"agree": 3, "disagree": 0}, "on_each_pair's_order": {"agree": 2, "disagree": 0, "too_close_to_tell": 1}, "mean_difference": -0.07, "mean_absolute_difference_as_percent_of_the_mean_size": 2.0, "mean_absolute_difference_in_changes_between_members_as_percent_of_their_mean_size": 34.1}, "r²SCAN-D4 against ωB97M-V": {"on_each_member's_sign": {"agree": 3, "disagree": 0}, "on_each_pair's_order": {"agree": 2, "disagree": 0, "too_close_to_tell": 1}, "mean_difference": 0.16, "mean_absolute_difference_as_percent_of_the_mean_size": 3.7, "mean_absolute_difference_in_changes_between_members_as_percent_of_their_mean_size": 49.5}, "B2GP-PLYP-D3(BJ) against ωB97M-V": {"on_each_member's_sign": {"agree": 3, "disagree": 0}, "on_each_pair's_order": {"agree": 2, "disagree": 0, "too_close_to_tell": 1}, "mean_difference": 0.0267, "mean_absolute_difference_as_percent_of_the_mean_size": 0.5, "mean_absolute_difference_in_changes_between_members_as_percent_of_their_mean_size": 7.7}, "CCSD(T) against ωB97M-V": {"on_each_member's_sign": {"agree": 3, "disagree": 0}, "on_each_pair's_order": {"agree": 2, "disagree": 0, "too_close_to_tell": 1}, "mean_difference": -0.0467, "mean_absolute_difference_as_percent_of_the_mean_size": 0.8, "mean_absolute_difference_in_changes_between_members_as_percent_of_their_mean_size": 8.8}}}]}